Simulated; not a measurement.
{"formula": "Y6MnSi2S14", "space_group": "P3", "property": "dielectric response", "method": {"name": "r²SCAN finite displacements for the vibrations and the Born charges, by forces and Berry phases, and PBEsol+U (U = 3.9 eV on Mn) perturbation theory for the electronic permittivity, at 0 K, in its magnetic order and averaged over that order's domains", "program": "dft", "known_error": "In our tests on magnetic insulators, nearly all with a U, PBEsol's electronic permittivity on its own structures was typically 17% above the measured one (17 crystals, whose mean errors ran from 5 to 40%), and in CrN, where it stood in as it does here, both permittivities were about 35% above those of one measured film."}, "notes": ["The indices and the reflectance, at normal incidence, hold well below the gap and above the vibrations, and the polarisability is by Clausius and Mossotti's relation. A single permittivity is a mean over directions, and the single index and the reflectance follow from the mean electronic permittivity. The principal indices are listed lowest first, and the birefringence is their spread.", "Tensors have x along a and y in the plane of a and b, and a Born tensor is that of the atom at its site's listed position, with a row for each direction of the field. An element's sites are numbered in the structure's order.", "The listed frequencies are harmonic, at Γ and transverse, with each degenerate set given once. Stability away from Γ wasn't calculated.", "The static permittivity is for a cell that keeps its shape, so it leaves out any part from a piezoelectric strain.", "The remaining notes are on the crystal's structure and ground state.", "r²SCAN can choose the wrong magnetic order, or give one to a crystal that really has none."], "caution": "The crystal's structure or ground state is in some doubt; see the notes after the results.", "values": {"static_permittivity": 17.4, "electronic_permittivity": 7.5, "ionic_permittivity": 9.87, "refractive_index": 2.74, "principal_refractive_indices": [2.737, 2.737, 2.743], "birefringence": 0.006, "reflectance_below_the_gap": 0.216, "electronic_polarisability_Å3_per_formula_unit": 78.1, "static_permittivity_tensor": [[15.6, 0, 0], [0, 15.6, 0], [0, 0, 21.0]], "electronic_permittivity_tensor": [[7.49, 0, 0], [0, 7.49, 0], [0, 0, 7.52]], "born_charges_e": [{"site": "Y1", "mean": 3.98, "tensor": [[3.49, -0.1, 0.25], [-0.02, 4.55, 0.46], [0.22, -0.15, 3.9]]}, {"site": "Y2", "mean": 3.95, "tensor": [[4.26, 0.45, 0.59], [0.59, 3.83, 0.04], [0.39, 0.01, 3.74]]}, {"site": "Mn", "mean": 2.23, "tensor": [[2.25, -0.04, 0], [0.04, 2.25, 0], [0, 0, 2.19]]}, {"site": "Si1", "mean": 2.94, "tensor": [[2.75, 0.21, 0], [-0.21, 2.75, 0], [0, 0, 3.31]]}, {"site": "Si2", "mean": 2.96, "tensor": [[2.75, 0.19, 0], [-0.19, 2.75, 0], [0, 0, 3.38]]}, {"site": "S1", "mean": -2.1, "tensor": [[-1.83, -0.07, 0], [0.07, -1.83, 0], [0, 0, -2.63]]}, {"site": "S2", "mean": -2.05, "tensor": [[-1.81, -0.06, 0], [0.06, -1.81, 0], [0, 0, -2.53]]}, {"site": "S3", "mean": -2.59, "tensor": [[-2.98, -0.11, 0.17], [-0.27, -1.95, -0.52], [0.05, -0.5, -2.85]]}, {"site": "S4", "mean": -2.05, "tensor": [[-2.48, 0.1, 0.02], [0.19, -2.05, -0.2], [0.16, -0.14, -1.62]]}, {"site": "S5", "mean": -2.52, "tensor": [[-2.32, 0.57, 0.19], [0.5, -2.52, 0.06], [0.15, 0.14, -2.72]]}, {"site": "S6", "mean": -2.09, "tensor": [[-2.34, -0.29, 0.17], [-0.23, -2.25, -0.08], [0.2, 0.04, -1.7]]}], "infrared_active_frequencies_cm-1": [63, 95, 95, 102, 106, 109, 117, 125, 134, 143, 148, 155, 161, 163, 164, 178, 186, 190, 196, 197, 203, 212, 213, 223, 232, 234, 237, 244, 249, 250, 274, 281, 283, 285, 302, 309, 313, 315, 401, 402, 503, 523, 559, 565], "permittivity_that_each_adds": [0.66, 0.02, 0.13, 0.08, 0.02, 0.18, 0.16, 0.03, 0.0, 0.51, 0.99, 0.97, 1.76, 0.28, 0.14, 0.31, 0.02, 0.26, 0.08, 0.12, 0.38, 0.34, 0.0, 0.0, 0.14, 0.08, 0.28, 0.01, 0.04, 0.47, 0.0, 0.36, 0.47, 0.0, 0.14, 0.0, 0.0, 0.03, 0.0, 0.0, 0.26, 0.0, 0.12, 0.01], "other_optical_frequencies_cm-1": [], "highest_polar_longitudinal_frequency_cm-1": 576}, "structure": {"cell": {"a": 9.864, "c": 5.675}, "sites": [["Y", "3d", 0.1296, 0.3573, 0], ["Y", "3d", 0.3586, 0.229, 0.5053], ["Mn", "1a", 0, 0, 0.2815], ["Si", "1b", "1/3", "2/3", 0.4115], ["Si", "1c", "2/3", "1/3", 0.9192], ["S", "1b", "1/3", "2/3", 0.7812], ["S", "1c", "2/3", "1/3", 0.2883], ["S", "3d", 0.0909, 0.2503, 0.527], ["S", "3d", 0.1066, 0.5841, 0.2637], ["S", "3d", 0.2498, 0.1569, 0.0433], ["S", "3d", 0.5222, 0.1069, 0.77]], "relaxed_in": "r²SCAN", "starting_structure": "a calculated one from the Materials Project"}, "ground_state": {"method": "r²SCAN", "program": "dft", "energy_above_hull_meV_per_atom": 0, "magnetic_order": "antiferromagnetic"}, "notes_on_the_results": {"notes": ["Perturbation theory here doesn't take r²SCAN with spin, so the electronic permittivity is PBEsol+U's, on the same structure. HSE06 gave no electronic permittivity. The electrons settled in another magnetic state. So PBEsol stood in for HSE06, with a U of 3.9 eV on Mn. In our tests PBEsol+U's value was 8 to 34% above HSE06's in seven magnets, and 81% in one with a narrow gap, so it doesn't compare well with another crystal's in HSE06.", "Of the 9.87 that the ions add to the mean permittivity, 1.76 comes from the vibration at 161 cm⁻¹ (kinetic energy 48% Y and 43% S), 0.99 from that at 148 cm⁻¹ (69% S and 20% Y) and 0.97 from that at 155 cm⁻¹ (65% S and 25% Y). The lowest vibration that adds 0.1 or more is at 63 cm⁻¹ (74% Y and 24% S), and adds 0.66. The polar vibrations' mean frequency, weighted by what each adds and taken over inverse squares, is 142 cm⁻¹.", "The lowest optical vibration's kinetic energy is 74% Y and 24% S, and the highest one's 62% Si and 38% S.", "For comparison, the crystal was relaxed again and calculated wholly in PBEsol, with a U of 3.9 eV on Mn. Its volume there is 3.7% smaller. Its gap on the k-mesh is then 1.66 eV. That gives a mean electronic permittivity of 7.73 and a static one of 16.5, with the lowest vibration at 68 cm⁻¹. That relaxation, and any run in PBEsol with phonons or Berry phases, count in this record's times, but not in its values.", "The remaining notes are on the crystal's structure and ground state.", "Without a U, the gap in r²SCAN of a compound with moments on an open d shell can be several times too narrow."]}, "run_times": {"this_property": ["r²SCAN finite-difference Γ-point phonons with their ground state (46 atoms, 3×3×3 k-mesh, spin-polarised): 2.6 h on 16 vCPUs (AMD EPYC).", "r²SCAN single point with Berry-phase polarisation, 139 runs (46 atoms, 3×3×3 k-mesh, spin-polarised): 38 s to 2.0 min each on 16 vCPUs, summing to 2.3 h.", "HSE06 single point (46 atoms, 8 k-points, spin-polarised): 2.5 min on 16 vCPUs (AMD EPYC).", "HSE06 DFPT permittivity and Born charges with their ground state (46 atoms, 8 k-points, spin-polarised): 5.1 h on 32 vCPUs (AMD EPYC).", "PBEsol+U single point, 3 runs (46 atoms, spin-polarised): from 18 s (12 k-points) to 61 s (48 k-points) on 16 vCPUs (AMD EPYC), summing to 2.1 min.", "PBEsol+U single point with band energies, 6 runs (46 atoms, 48 k-points, spin-polarised): from 93 s (bands at 15 k-points) to 3.4 min (bands at 82 k-points) on 16 vCPUs (AMD EPYC), summing to 15 min.", "PBEsol+U DFPT permittivity and Born charges with their ground state (46 atoms, 3×3×3 k-mesh, further k-points of its own for the field's response, spin-polarised): 6.8 min on 16 vCPUs (AMD EPYC).", "PBEsol+U relaxation (46 atoms, 12 k-points, spin-polarised, 7 steps): 46 s on 16 vCPUs (AMD EPYC).", "PBEsol+U DFPT Γ-point phonons, permittivity and Born charges with their ground state (46 atoms, 3×3×3 k-mesh, further k-points of its own for the field's response, spin-polarised): 65 min on 16 vCPUs (AMD EPYC).", "Together these used 265 vCPU-hours."]}}